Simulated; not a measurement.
{"formula": "CoRu3", "space_group": "P-6m2", "property": "relaxed structure and formation energy", "method": {"name": "r²SCAN", "program": "dft", "known_error": "On magnetic metals in our tests, it missed measured formation enthalpies by 0.08 eV per atom and volumes by 2% on average. Its competing phases and elements may have used one too. Put on one zero, their energies agreed within 0.13 meV per atom in nine of ten, but about one magnetic run in fifty ended in another state."}, "notes": ["A learned potential took the relaxation's first steps, and DFT finished it. No distortion of lower symmetry was looked for, except any that an order of spins or orbitals brings, so the crystal may be unstable against one.", "The hull is built from a list of measured and predicted phases of these elements, in the same method. Most of those were relaxed by a learned potential and then loosely by DFT, which in a few left the potential's cell as it was.", "In our tests the cohesive energies of 22 transition metals missed by 0.4 eV per atom on average, and a compound carries its elements' errors in proportion.", "The states at the Fermi level are averaged over about 0.1 eV.", "A label such as Ru1 counts that element's sites, in the structure's order.", "The formation energy is relative to ferromagnetic fcc Co (lower in r²SCAN than its usual form) and hcp Ru.", "r²SCAN puts the magnetic metals Cr, Fe and Co too low in energy beside many of their compounds, so one that has been made can seem unstable, most of all where that element is among its competing phases. In our tests, the formation energies of CoSb, Co₂P, Zr₂Co, HfCo₂, FeGe, FeSi and Cr₃Si lay about 0.1 to 0.2 eV per atom above measured ones, but those of Pt's alloys with Cr or Fe (CrPt₃, FePt, FePt₃ and Fe₃Pt) lay about as far below.", "r²SCAN can give a metal moments that are too large, or that the real one lacks, and can choose the wrong order."], "values": {"formation_energy_eV_per_atom": 0.108, "energy_above_hull_meV_per_atom": 108, "cohesive_energy_eV_per_atom": 5.8, "band_gap_eV": 0.0, "states_at_fermi_level_per_eV_per_atom": 0.81, "unenhanced_sommerfeld_coefficient_mJ_per_K2_per_mol_of_atoms": 1.91, "density_g_per_cm3": 11.62, "volume_Å3_per_atom": 12.94, "magnetic_order": "ferromagnetic", "kind_of_order_is_decided_in_this_method": true, "net_moment_μB_per_formula_unit": 1.66, "dimensions_of_bonding": 3, "is_polar": false, "nearest_neighbours_Å": {"Co–Ru": 2.57, "Ru–Ru": 2.62}, "neighbours": {"Co": "6 Ru at 2.57 Å and 6 Co at 2.68 Å [anticuboctahedron]", "Ru1": "12 Ru (6 at 2.62 and 6 at 2.68 Å) [anticuboctahedron]", "Ru2": "3 Co at 2.57 Å and 9 Ru (3 at 2.62 and 6 at 2.68 Å) [anticuboctahedron]"}, "lowest_mixture_of_other_formulas": [{"formula": "Ru", "share_of_atoms": 0.75}, {"formula": "Co", "share_of_atoms": 0.25}], "energy_above_that_mixture_meV_per_atom": 108}, "structure": {"cell": {"a": 2.677, "c": 8.337}, "sites": [["Co", "1a", 0, 0, 0], ["Ru", "1b", 0, 0, 0.5], ["Ru", "2h", "1/3", "2/3", 0.2462]], "relaxed_in": "r²SCAN", "before_relaxation": {"source": "an ordered model of a disordered alloy, made by putting other elements into a structure from the Materials Project or the Crystallography Open Database and relaxing it with the learned potential PET-OMat", "space_group": "P-6m2", "cell": {"a": 2.695, "c": 8.329}, "sites": [["Co", "1a", 0, 0, 0], ["Ru", "1b", 0, 0, 0.5], ["Ru", "2h", "1/3", "2/3", 0.2439]]}}, "notes_on_the_results": {"notes": ["Another structure of this formula, one built by analogy with a form of Tc₃Co, in space group P6_3/mmc, lies 21 meV per atom above the crystal."]}, "run_times": {"relaxation_and_ground_state": ["The learned potential PET-OMat, first guess at the structure, which DFT may not use (4 atoms): 12 s on 4 vCPUs (AMD EPYC).", "r²SCAN single point, 10 runs: from 6 s (4 atoms, 243 k-points, spin-polarised) to 23 s (8 atoms, 675 k-points, spin-polarised, light settings) on 4 vCPUs (AMD EPYC), summing to 2.2 min.", "r²SCAN single point, 7 runs (spin-polarised): from 14 s (16 atoms, 320 k-points, light settings) to 73 s (16 atoms, 1,250 k-points) on 16 vCPUs (AMD EPYC), summing to 3.5 min.", "r²SCAN relaxation (4 atoms, 980 k-points, spin-polarised, 6 steps): 23 s on 4 vCPUs (AMD EPYC).", "r²SCAN relaxation, 5 runs (spin-polarised): from 14 s (4 atoms, 5,000 k-points, 6 steps) to 98 s (16 atoms, 1,250 k-points, 4 steps) on 16 vCPUs (AMD EPYC), summing to 3.1 min.", "r²SCAN single point with band energies (4 atoms, 5,000 k-points, bands at 305 k-points, spin-polarised): 13 s on 16 vCPUs (AMD EPYC).", "Together these used 2.0 vCPU-hours."]}}